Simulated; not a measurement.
{"formula": "Sc5RhIn4", "space_group": "P4/mmm", "property": "magnetic moments under pressure", "method": {"name": "r²SCAN, from cells of slightly less and more volume with the shape and atoms relaxed, at 0 K", "program": "dft", "known_error": "In our tests of r²SCAN on three strongly magnetic metals, the net moment's fall with pressure was within 12% of the measured one in two of them, but three times too small in YFe₂, and in 29 crystals whose d ln m/d ln V was 1 or more, another meta-GGA found no magnetic order in half, and typically differed by a factor of two in the rest."}, "notes": ["The remaining notes are on the crystal's structure and ground state.", "r²SCAN can give a metal moments that are too large, or that the real one lacks, and can choose the wrong order."], "caution": "The crystal's structure or ground state is in some doubt; see the notes after the results.", "values": {"log_moment_slope_with_log_volume": 0.56, "hydrostatic_bulk_modulus_GPa": 79.6}, "structure": {"cell": {"a": 3.189, "c": 20.842}, "sites": [["Sc", "1a", 0, 0, 0], ["Sc", "2g", 0, 0, 0.21], ["Sc", "2g", 0, 0, 0.422], ["Rh", "1d", 0.5, 0.5, 0.5], ["In", "2h", 0.5, 0.5, 0.1049], ["In", "2h", 0.5, 0.5, 0.314]], "relaxed_in": "r²SCAN", "starting_structure": "a calculated one from the Alexandria database"}, "ground_state": {"method": "r²SCAN", "program": "dft", "energy_above_hull_meV_per_atom": 13, "magnetic_order": "ferrimagnetic", "kind_of_order_is_decided_in_this_method": false}, "notes_on_the_results": {"notes": ["With 2% less and more volume (steps of 0.02 in ln V), and the shape and atoms relaxed, in the same magnetic order, the pressure changes by +1.66 and −1.52 GPa, which is a bulk modulus of 79.6 GPa. Each 1% of volume changes a by 0.34% and c by 0.31%.", "The integral of the spin density's size, which is 0.18 μB per atom, changes by −1.14% when squeezed and by +1.12% when stretched, so d ln m/d ln V is 0.56. The net moment changes by −0.004 and +0.004 μB per formula unit.", "The remaining notes are on the crystal's structure and ground state.", "The magnetic order is undecided, since the lowest states are too close to rank with confidence."]}, "run_times": {"this_property": ["r²SCAN relaxation in a fixed cell, 7 runs (10 atoms, 484 k-points, spin-polarised): from 22 s (2 steps) to 39 s (4 steps) on 16 vCPUs (AMD EPYC), summing to 3.3 min."]}}